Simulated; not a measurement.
{"formula": "Ba3SbN", "space_group": "P6_3/mmc", "property": "lattice thermal conductivity", "of": {"temperature_K": 300}, "method": {"name": "the phonons' Boltzmann equation with three-phonon, four-phonon and isotope scattering, and wave-like tunnelling between branches, on forces from r²SCAN+rVV10", "program": "The DFT code, phono3py 4.13 and FourPhonon 1.3, with our own scripts for the force constants", "known_error": "In our test of r²SCAN near 300 K on 7 crystals with such strongly damped phonons, it was typically a factor of 1.4 from the measured value, and mostly too low."}, "notes": ["The crystal is taken as perfectly ordered, and any mixing of its elements on one kind of site, as in a solid solution, would usually lower the conductivity, and greatly if their masses differ widely.", "The conductivity is a mean over directions, for the perfect lattice as it is at 0 K, whether or not that survives to this temperature.", "The force constants were fitted to the forces in 68 randomly displaced supercells, with Born charges found by perturbation theory with r²SCAN.", "The strongest bonds set the cubic forces' share, which says little of a loosely held atom.", "The carriers' medians are weighted by the heat that each mode carries, and that of the free path needn't be the product of the other two. These medians follow whichever modes still carry the heat, so more scattering can raise them.", "The carriers' speed along a direction is only its part that way, and the figures that name no direction are of the mean.", "Branches are counted from the lowest at each wavevector.", "The phonons' mesh has 891 wavevectors, and a listed mode's share of the heat is that of all its equivalent wavevectors together. The modes nearest Γ also stand for the longer waves that the mesh misses, so their shares, and those of the lowest frequencies, depend on the mesh.", "Tunnelling between branches is in the conductivity, and is left out of the shares of the heat and of the medians.", "The grains' walls are taken to scatter every phonon. The values by axis within one grain have the bulk crystal's tunnelling.", "Wavevectors q are in the reciprocal axes of the conventional cell.", "The values leave out spin–orbit coupling.", "The remaining notes are on the crystal's structure and ground state.", "Without spin–orbit coupling, a narrow gap in r²SCAN+rVV10 of a compound of Sb, Te, Hg or Tl can be too wide as well as too narrow."], "caution": "Some of these results are doubtful; see the notes after them.", "structure": {"cell": {"a": 7.529, "c": 6.627}, "sites": [["Ba", "6h", 0.8396, 0.6792, 0.25], ["Sb", "2c", "1/3", "2/3", 0.25], ["N", "2a", 0, 0, 0]], "relaxed_in": "r²SCAN+rVV10", "starting_structure": "a calculated one from the Materials Project"}, "values": {"conductivity_W_per_m_K": 1.5, "conductivity_by_axis_W_per_m_K": {"a": 0.86, "b": 0.86, "c": 2.7}, "isotopically_pure_conductivity_W_per_m_K": 1.5, "conductivity_in_100_nm_grains_W_per_m_K": 1.3, "conductivity_by_axis_within_one_100_nm_grain_W_per_m_K": {"a": 0.7, "b": 0.7, "c": 2.4}, "frequency_below_which_heat_is_carried_in_100_nm_grains_cm-1": {"50%": 51, "90%": 262}, "percent_of_heat_by_the_lowest_three_branches_in_100_nm_grains": 41, "lattice_thermal_diffusivity_mm2_per_s": 1.2, "isochoric_heat_capacity_MJ_per_m3_K": 1.22, "heat_carriers": {"median_free_path_nm": 6.5, "median_speed_km_per_s": 2.0, "median_lifetime_ps": 4.1, "percent_of_heat_capacity_that_carries_half_the_heat": 4.5}, "heat_carriers_along_the_best_direction": {"median_speed_km_per_s": 2.3, "median_lifetime_ps": 3.5, "percent_of_heat_capacity_that_carries_half_the_heat": 3.5}, "heat_carriers_along_the_worst_direction": {"median_speed_km_per_s": 1.2, "median_lifetime_ps": 6.8, "percent_of_heat_capacity_that_carries_half_the_heat": 0.61}, "frequency_below_which_heat_is_carried_cm-1": {"50%": 45, "90%": 256}, "percent_of_heat_by_frequency_cm-1": {"0 to 50": 56, "50 to 100": 25, "100 to 150": 4, "150 to 200": 0, "200 to 250": 4, "250 to 300": 6, "300 to 350": 2, "over 350": 3}, "percent_of_heat_by_branch": {"1": 16, "2": 19, "3": 13, "4": 8, "5": 2, "6": 3, "7 to 30": 40}, "modes_that_carry_the_most_heat": [{"branch": 3, "at": "q = (1/9, 0, 0)", "equivalent_wavevectors": 6, "frequency_cm-1": 19, "speed_km_per_s": 3.3, "lifetime_ps": 32, "percent_of_heat": 4.4}, {"branch": 2, "at": "q = (1/9, 0, 1/11)", "equivalent_wavevectors": 12, "frequency_cm-1": 17, "speed_km_per_s": 2.4, "lifetime_ps": 29, "percent_of_heat": 3.4}, {"branch": 2, "at": "q = (1/9, 0, 0)", "equivalent_wavevectors": 6, "frequency_cm-1": 12, "speed_km_per_s": 2.0, "lifetime_ps": 54, "percent_of_heat": 2.6}, {"branch": 3, "at": "q = (0, 0, 1/11)", "equivalent_wavevectors": 2, "frequency_cm-1": 17, "speed_km_per_s": 3.7, "lifetime_ps": 34, "percent_of_heat": 1.6}, {"branch": 3, "at": "q = (1/9, 0, 1/11)", "equivalent_wavevectors": 12, "frequency_cm-1": 21, "speed_km_per_s": 2.6, "lifetime_ps": 10, "percent_of_heat": 1.4}, {"branch": 1, "at": "q = (1/9, 0, 1/11)", "equivalent_wavevectors": 12, "frequency_cm-1": 13, "speed_km_per_s": 1.8, "lifetime_ps": 22, "percent_of_heat": 1.4}, {"branch": 1, "at": "q = (1/9, 1/9, 1/11)", "equivalent_wavevectors": 12, "frequency_cm-1": 18, "speed_km_per_s": 3.0, "lifetime_ps": 8.5, "percent_of_heat": 1.3}, {"branch": 1, "at": "q = (2/9, 1/9, 1/11)", "equivalent_wavevectors": 24, "frequency_cm-1": 19, "speed_km_per_s": 2.8, "lifetime_ps": 5.2, "percent_of_heat": 1.3}], "heat_capacity_weighted_anharmonic_linewidth_percent_of_frequency": 4.5, "cubic_forces_at_classical_thermal_displacements_percent_of_harmonic": 17, "four_phonon_percent_of_heat_carrying_phonons_scattering": 14, "tunnelling_percent_of_conductivity": 9}, "ground_state": {"method": "r²SCAN+rVV10", "program": "dft", "energy_above_hull_meV_per_atom": 0, "magnetic_order": "none"}, "notes_on_the_results": {"notes": ["The conductivity would be 17% higher without four-phonon scattering, and 4% lower in the relaxation-time approximation.", "Our own correction for the longest sound waves, which phono3py's mesh samples poorly, gives 6% of the conductivity.", "Tunnelling isn't calculated again for the mean values without four-phonon scattering, with one isotope of each element and in grains, but is held at 0.13 W/(m K).", "By the fitted force constants, the lowest optical mode at Γ is 33 cm⁻¹, moving the atoms mostly perpendicular to c, with 100% of its kinetic energy on Ba; and the lowest mode of the waves that double the cell, at M, is 12 cm⁻¹, moving the atoms mostly along c, with 98% of its kinetic energy on Ba. Under 40 cm⁻¹ the fit can be off by tens of cm⁻¹, and can hide a weak instability.", "At 300 K its phonons are strongly damped. Heat then also shifts their frequencies, which is left out, and can change the value by a third or more.", "A separate calculation of its harmonic spectrum, by frozen waves, found no imaginary mode at its own wavevectors.", "The remaining notes are on the crystal's structure and ground state.", "Learned potentials relaxed some other structures of this formula and put them higher, and DFT didn't calculate them, so one may still be lower."]}, "run_times": {"this_property": ["Drawing of randomly displaced supercells: 1 s on 4 vCPUs (AMD EPYC).", "r²SCAN+rVV10 single point, 72 runs: from 7 s (30 atoms, 2×2×2 k-mesh) to 40 s (50 atoms, 12 k-points) on 16 vCPUs (AMD EPYC), summing to 22 min.", "r²SCAN DFPT permittivity and Born charges with their ground state (10 atoms, 80 k-points, 252-point k-mesh for the density and further k-points of its own for the field's response): 31 s on 16 vCPUs (AMD EPYC).", "phono3py and FourPhonon, phonon Boltzmann transport with three-phonon scattering and randomly sampled four-phonon processes, after a fit of force constants to given forces (10 atoms, 891 three-phonon q-points): 2.4 min on 16 vCPUs (Intel Xeon).", "Together these used 6.5 vCPU-hours."]}}